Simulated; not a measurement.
{"formula": "La2AgSn", "space_group": "P2_1/m", "property": "orbital make-up of the electronic states", "method": {"name": "r²SCAN, with Löwdin's projections of the states", "program": "our DFT code", "known_error": "In our tests on 61 crystals, our DFT code and VASP agreed within 0.05 eV on a centre and 1 point on a share nine times in ten, but another choice of orbitals often changes a share by 10 to 60% of itself, and typically moves a centre by 0.1 eV, or by 0.3 for an early metal's d and 0.7 for a metal's p."}, "notes": ["Our DFT code projects the states on free atoms' orbitals, made orthogonal by Löwdin's method, and our own script averages over energy, so counts and shares are approximate.", "A shell's centre is the mean energy of the middle 80% of its filled states, over all its element's atoms, and its marks are the means around their 10% and 90% points. Its count includes its share of the bonds, so a formally empty shell has one too.", "Energies are from the Fermi level, and states are counted down to −12 eV, or −17 for La 5d, Sn 5s and Sn 5p. A shell may have gaps between its marks, so its centre is a mean and needn't be a level. Weight in a distant band can pull a mark far out, and the centre too.", "Densities of states are of both spins, and are converged to about 5%, except beside narrow peaks and in dips. Those at the Fermi level are averaged over about 0.1 eV, so beside a steep edge they take in its tail.", "The rest of the states lies in shells that aren't named, such as most elements' outer s, or in no orbital, as between the atoms. Most metals' empty p shells aren't projected on, so their neighbours' counts and shares take in part of that weight.", "The d shell of La is wide enough to take in part of the neighbours' states, so its weight in the filled states and at the Fermi level can be too high.", "The f shell of La is empty in the free atom, so its count is mixed in from other states, and its weight in the filled states and at the Fermi level depends much on the projection.", "These states are calculated without spin–orbit coupling, which would split Sn 5p.", "The remaining notes are on the crystal's structure and ground state.", "r²SCAN can give a metal moments that are too large, or that the real one lacks, and can choose the wrong order."], "values": {"filled_shells": {"La 5d": {"electrons_per_atom": 2.1, "centre_eV": -1.61, "lower_mark_eV": -5.2, "upper_mark_eV": -0.3}, "La 4f": {"electrons_per_atom": 0.1, "centre_eV": -1.29, "lower_mark_eV": -4.6, "upper_mark_eV": -0.2}, "Ag 4d": {"electrons_per_atom": 9.7, "centre_eV": -5.1, "lower_mark_eV": -5.2, "upper_mark_eV": -4.9}, "Sn 5s": {"electrons_per_atom": 1.4, "centre_eV": -7.24, "lower_mark_eV": -7.7, "upper_mark_eV": -4.2}, "Sn 5p": {"electrons_per_atom": 3.1, "centre_eV": -1.72, "lower_mark_eV": -3.8, "upper_mark_eV": -0.7}}, "states_at_the_fermi_level_per_eV_per_atom": 0.48, "mean_states_per_eV_per_atom_in_ranges_from_the_fermi_level": {"−1.5 to 0 eV": 0.81, "−0.3 to 0 eV": 0.47, "0 to 0.3 eV": 0.79, "0 to 1.5 eV": 1.0}, "shares_at_the_fermi_level_percent": {"La 5d": 68, "Sn 5p": 12, "La 4f": 6, "Ag 4d": 2, "Sn 5s": 1, "the rest": 12}, "states_at_the_fermi_level_per_eV_per_atom_of_its_element": {"La 5d": 0.66, "La 4f": 0.061, "Ag 4d": 0.029, "Sn 5s": 0.015, "Sn 5p": 0.22}}, "structure": {"cell": {"a": 6.561, "b": 4.683, "c": 8.55, "beta": 109.56}, "sites": [["La", "2e", 0.2045, 0.25, 0.4117], ["La", "2e", 0.2114, 0.25, 0.9396], ["Ag", "2e", 0.6362, 0.25, 0.7828], ["Sn", "2e", 0.6604, 0.25, 0.2935]], "relaxed_in": "r²SCAN", "starting_structure": "a calculated one from the Alexandria database"}, "ground_state": {"method": "r²SCAN", "program": "our DFT code", "energy_above_hull_meV_per_atom": 49, "magnetic_order": "ferromagnetic"}, "notes_on_the_results": {"notes": ["Within 1.5 eV of the Fermi level the density of states, per eV and atom and averaged over about 0.1 eV, is highest (1.99) at the upper end of that range. Within 1.5 eV of the Fermi level it is lowest (0.43) at −0.10 eV."]}, "run_times": {"this_property": ["Our DFT code, r²SCAN single point with density of states (8 atoms, 240 k-points, 1,232-point k-mesh for the density of states, spin-polarised): 1.7 min on 16 vCPUs (Intel Xeon)."]}}